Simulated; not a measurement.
{"formula": "Mg7Zr2", "space_group": "P-31m", "property": "plasma frequency and Fermi velocity", "method": {"name": "r²SCAN", "program": "The DFT code and BoltzTraP2 26.3.1", "known_error": "In our tests on 28 metals, its plasma frequencies missed the measured ones by 13% in the median and were mostly too high, most of all in the magnets Fe and FeSn, at 1.7 and 2.6 times the measured."}, "notes": ["BoltzTraP2 interpolated the bands from 848 irreducible k-points. The sums over the Fermi surface are at 300 K, without spin–orbit coupling. The plasma frequency is Drude's, unscreened. All electrons are taken to have one mean free path λ, which isn't calculated. Correlations that make electrons heavier are left out.", "These are the figures of the magnetic order that is given, and can change much with that order.", "The remaining notes are on the crystal's structure and ground state.", "r²SCAN can give a metal moments that are too large, or that the real one lacks, and can choose the wrong order."], "structure": {"cell": {"a": 5.492, "c": 7.841}, "sites": [["Mg", "1a", 0, 0, 0], ["Mg", "6k", 0.3339, 0, 0.3305], ["Zr", "2c", "1/3", "2/3", 0]], "relaxed_in": "r²SCAN", "starting_structure": "a calculated one from the Alexandria database"}, "values": {"plasma_frequency_eV": 2.57, "rms_fermi_velocity_1e5_m_per_s": 3.51, "resistivity_times_mean_free_path_1e-16_ohm_m2": 29.2, "lowest_plasma_frequency_eV": 2.57, "highest_plasma_frequency_eV": 2.58, "resistivity_times_mean_free_path_along_best_axis_1e-16_ohm_m2": 25.1, "resistivity_times_mean_free_path_along_worst_axis_1e-16_ohm_m2": 31.8, "spin_polarisation_of_current_percent": -17}, "ground_state": {"method": "r²SCAN", "program": "dft", "energy_above_hull_meV_per_atom": 73, "magnetic_order": "ferromagnetic"}, "notes_on_the_results": {"notes": ["The plasma frequency is 2.57 eV in the ab plane and 2.58 along c, with a root mean square of 2.57.", "The resistivity times λ is 31.8 × 10⁻¹⁶ Ω m² in the ab plane and 25.1 along c, with a harmonic mean of 29.2.", "The mean plasma frequency is 1.66 eV for the majority spin and 1.97 eV for the minority spin, which add in squares. In these sums the two spins have 0.25 and 0.22 states per eV and atom, with root-mean-square velocities of 3.07 and 3.97 × 10⁵ m/s. With one relaxation time, the current's spin polarisation is 17%, in favour of the minority spin."]}, "run_times": {"this_property": ["r²SCAN single point with band energies, 7 runs (9 atoms, 648 k-points, spin-polarised): from 12 s (bands at 50 k-points) to 31 s (bands at 848 k-points) on 16 vCPUs (AMD EPYC), summing to 2.0 min.", "BoltzTraP2, band interpolation and Boltzmann transport, 4 runs (9 atoms, 13 bands): from 4 s (50 irreducible k-points) to 11 s (848 irreducible k-points) on 4 vCPUs (AMD EPYC), summing to 26 s.", "Together these used 34 vCPU-minutes."]}}